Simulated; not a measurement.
{"formula": "CuC10N4H4S4Cl2", "space_group": "P-1", "property": "phonon spectrum", "method": {"name": "harmonic phonons by finite displacements in r²SCAN+rVV10", "program": "The DFT code for the forces and phonopy 4.13 for the interpolation, with our own scripts for the force constants and sums", "known_error": "In our tests of r²SCAN on magnetic insulators, mostly with a U, the highest optical frequency at Γ, without any longitudinal shift, was typically 1% from the measured one and at worst 35% (17 crystals), and the entropy, which lacks the spins' part, up to 22% too low (4)."}, "notes": ["The force constants are from frozen waves at 8 distinct wavevectors, on a superlattice that is at least 7 Å across. The softest waves were calculated again with more k-points.", "The band gap in r²SCAN+rVV10 is too small for Born charges, so the LO–TO splitting is left out near Γ, and the top of each band of modes may be too low. So may the highest frequency, and any gap between the bands may be too wide or not be real.", "The sums over the modes are given whether or not the crystal survives to each temperature, and leave out anharmonicity, thermal expansion and the spins' part.", "An instability between the calculated wavevectors could be missed, as could a weak one to a uniform strain.", "The Debye temperature is that of a Debye spectrum with the same mean frequency, and can lie far from the usual one, which rests on the sound waves.", "The dispersion's lines are in the reciprocal axes of the conventional cell, and run from Γ up to the wave that doubles the primitive cell. A point with * is interpolated, which is least sure for the lowest branches, and can make a real mode imaginary. On a superlattice under 10 Å across, a low mode with * can be off by half or more, as one was in our test of HfVGe. Without the LO–TO splitting, its longitudinal modes may be too low at ζ = 0, and any interpolated point is less sure.", "Wavevectors q are in the reciprocal axes of the conventional cell.", "The remaining notes are on the crystal's structure and ground state.", "r²SCAN binds monovalent Cu in halides too weakly against divalent Cu and the metal, by 0.3 to 0.5 eV for each Cu atom in our tests against measurement. So it makes the real CuCl, CuBr and CuI unstable, and halides with less Cu too stable.", "Without a U, the gap in r²SCAN+rVV10 of a compound with moments on an open d shell can be several times too narrow.", "r²SCAN+rVV10 can choose the wrong magnetic order, or give one to a crystal that really has none."], "caution": "Some of these results are doubtful; see the notes after them.", "values": {"has_imaginary_modes": null, "highest_frequency_cm-1": 3234, "optical_frequencies_at_gamma_cm-1": [52, 63, 67, 80, 81, 86, 92, 110, 119, 120, 147, 158, 176, 193, 198, 219, 220, 247, 255, 263, 276, 284, 336, 388, 416, 440, 455, 466, 480, 490, 493, 502, 509, 513, 539, 541, 688, 691, 755, 756, 792, 806, 811, 832, 837, 889, 965, 966, 1013, 1080, 1081, 1093, 1109, 1178, 1180, 1226, 1230, 1295, 1295, 1323, 1328, 1456, 1456, 1500, 1507, 1545, 1562, 1571, 3152, 3153, 3232, 3234], "frequencies_at_zone_boundary_cm-1": {"q = (0, 0, 1/2)": [23, 33, 39, 46, 62, 63, 76, 84, 86, 102, 108, 115, 120, 129, 164, 171, 195, 201, 211, 223, 246, 257, 261, 283, 284, 337, 384, 418, 440, 459, 463, 481, 489, 495, 500, 509, 513, 539, 542, 687, 691, 755, 757, 792, 808, 809, 832, 838, 890, 965, 966, 1013, 1078, 1084, 1092, 1110, 1177, 1182, 1225, 1231, 1294, 1294, 1325, 1327, 1456, 1457, 1501, 1506, 1540, 1563, 1570, 3152, 3152, 3232, 3234], "q = (0, 1/2, 0)": [24, 34, 46, 49, 51, 69, 81, 83, 89, 102, 109, 118, 119, 145, 154, 179, 195, 199, 210, 220, 243, 256, 259, 275, 285, 338, 384, 418, 442, 458, 461, 484, 490, 494, 501, 507, 513, 538, 541, 688, 691, 755, 757, 794, 806, 808, 832, 838, 889, 965, 966, 1014, 1080, 1082, 1095, 1107, 1178, 1186, 1227, 1227, 1293, 1294, 1325, 1326, 1455, 1460, 1501, 1503, 1531, 1565, 1571, 3152, 3153, 3232, 3234], "q = (0, 1/2, 1/2)": [25, 32, 35, 47, 67, 71, 73, 83, 95, 110, 111, 120, 120, 129, 162, 171, 193, 198, 210, 216, 245, 256, 261, 282, 285, 339, 380, 420, 442, 458, 461, 485, 492, 492, 499, 509, 513, 539, 540, 687, 692, 756, 756, 794, 807, 808, 832, 837, 889, 965, 966, 1014, 1080, 1082, 1094, 1108, 1178, 1188, 1225, 1229, 1292, 1295, 1324, 1327, 1457, 1458, 1502, 1502, 1532, 1562, 1572, 3153, 3153, 3232, 3234], "q = (1/2, 1/2, 1/2)": [36, 58, 64, 64, 83, 92, 99, 100, 105, 108, 120, 129, 141, 146, 154, 168, 201, 212, 225, 226, 251, 254, 262, 278, 284, 340, 386, 416, 443, 458, 467, 477, 491, 492, 502, 504, 509, 541, 545, 686, 691, 758, 758, 792, 805, 806, 839, 844, 887, 968, 968, 1012, 1072, 1075, 1091, 1106, 1174, 1178, 1224, 1226, 1288, 1293, 1324, 1324, 1455, 1456, 1499, 1501, 1540, 1562, 1569, 3152, 3152, 3232, 3233], "q = (1/2, 0, 1/2)": [37, 62, 66, 83, 89, 93, 98, 106, 108, 112, 117, 130, 142, 146, 153, 164, 200, 207, 223, 223, 250, 252, 265, 274, 283, 340, 382, 419, 443, 459, 464, 478, 492, 493, 502, 505, 508, 543, 544, 688, 690, 758, 758, 794, 806, 807, 839, 844, 886, 968, 968, 1013, 1074, 1074, 1092, 1105, 1172, 1179, 1225, 1226, 1289, 1293, 1323, 1325, 1454, 1456, 1499, 1502, 1540, 1563, 1569, 3152, 3152, 3232, 3233], "q = (1/2, 0, 0)": [46, 64, 67, 80, 94, 97, 99, 102, 105, 114, 115, 125, 146, 148, 150, 158, 193, 212, 222, 226, 246, 252, 267, 279, 284, 340, 379, 420, 442, 461, 462, 479, 492, 494, 500, 506, 508, 543, 545, 686, 691, 758, 758, 793, 806, 806, 839, 844, 886, 968, 968, 1013, 1072, 1075, 1091, 1106, 1172, 1179, 1226, 1226, 1290, 1292, 1324, 1324, 1454, 1456, 1498, 1502, 1540, 1562, 1569, 3152, 3152, 3232, 3233], "q = (1/2, 1/2, 0)": [48, 57, 61, 77, 78, 92, 93, 100, 106, 109, 120, 128, 145, 146, 149, 158, 194, 220, 226, 227, 248, 252, 266, 283, 283, 340, 383, 417, 442, 462, 464, 478, 489, 495, 499, 505, 510, 542, 543, 687, 690, 758, 758, 792, 805, 806, 840, 844, 887, 968, 968, 1012, 1071, 1076, 1090, 1107, 1174, 1179, 1224, 1226, 1289, 1292, 1323, 1325, 1453, 1457, 1500, 1500, 1540, 1562, 1570, 3152, 3152, 3232, 3233]}, "dispersion_cm-1": {"(ζ, 0, 0)": {"ζ = 0": [0, 0, 0, 52, 63, 67, 79, 81, 86, 91, 110, 119, 120, 147, 158, 176, 193, 198, 219, 220, 247, 255, 263, 276, 284, 336, 388, 416, 440, 455, 466, 480, 490, 493, 502, 509, 513, 539, 541, 688, 691, 755, 756, 792, 806, 811, 832, 837, 889, 965, 966, 1013, 1080, 1081, 1093, 1109, 1178, 1180, 1226, 1230, 1295, 1295, 1323, 1328, 1456, 1456, 1500, 1507, 1545, 1562, 1571, 3152, 3153, 3232, 3234], "ζ = 1/4*": [37, 49, 54, 67, 73, 84, 85, 87, 98, 106, 114, 127, 133, 147, 153, 164, 195, 212, 215, 223, 247, 255, 264, 277, 284, 338, 383, 418, 441, 457, 465, 480, 491, 494, 500, 508, 510, 541, 543, 687, 691, 756, 757, 793, 806, 809, 836, 841, 888, 967, 967, 1013, 1076, 1079, 1092, 1107, 1174, 1180, 1225, 1228, 1292, 1294, 1323, 1326, 1454, 1456, 1499, 1505, 1542, 1563, 1570, 3152, 3152, 3232, 3234], "ζ = 1/2": [46, 64, 67, 80, 94, 97, 99, 102, 105, 114, 115, 125, 146, 148, 150, 158, 193, 212, 222, 226, 246, 252, 267, 279, 284, 340, 379, 420, 442, 461, 462, 479, 492, 494, 500, 506, 508, 543, 545, 686, 691, 758, 758, 793, 806, 806, 839, 844, 886, 968, 968, 1013, 1072, 1075, 1091, 1106, 1172, 1179, 1226, 1226, 1290, 1292, 1324, 1324, 1454, 1456, 1498, 1502, 1540, 1562, 1569, 3152, 3152, 3232, 3233]}, "(0, ζ, 0)": {"ζ = 0": [0, 0, 0, 52, 63, 67, 79, 81, 86, 91, 110, 119, 120, 147, 158, 176, 193, 198, 219, 220, 247, 255, 263, 276, 284, 336, 388, 416, 440, 455, 466, 480, 490, 493, 502, 509, 513, 539, 541, 688, 691, 755, 756, 792, 806, 811, 832, 837, 889, 965, 966, 1013, 1080, 1081, 1093, 1109, 1178, 1180, 1226, 1230, 1295, 1295, 1323, 1328, 1456, 1456, 1500, 1507, 1545, 1562, 1571, 3152, 3153, 3232, 3234], "ζ = 1/4*": [15, 23, 36, 49, 60, 67, 79, 82, 88, 95, 113, 117, 120, 146, 156, 178, 194, 198, 214, 220, 245, 255, 261, 275, 285, 337, 386, 417, 441, 457, 463, 482, 490, 494, 501, 509, 513, 539, 541, 688, 691, 755, 756, 793, 806, 810, 832, 838, 889, 965, 966, 1014, 1080, 1081, 1094, 1108, 1177, 1184, 1226, 1229, 1294, 1294, 1324, 1328, 1455, 1458, 1500, 1505, 1538, 1564, 1571, 3152, 3153, 3232, 3234], "ζ = 1/2": [24, 34, 46, 49, 51, 69, 81, 83, 89, 102, 109, 118, 119, 145, 154, 179, 195, 199, 210, 220, 243, 256, 259, 275, 285, 338, 384, 418, 442, 458, 461, 484, 490, 494, 501, 507, 513, 538, 541, 688, 691, 755, 757, 794, 806, 808, 832, 838, 889, 965, 966, 1014, 1080, 1082, 1095, 1107, 1178, 1186, 1227, 1227, 1293, 1294, 1325, 1326, 1455, 1460, 1501, 1503, 1531, 1565, 1571, 3152, 3153, 3232, 3234]}, "(0, 0, ζ)": {"ζ = 0": [0, 0, 0, 52, 63, 67, 79, 81, 86, 91, 110, 119, 120, 147, 158, 176, 193, 198, 219, 220, 247, 255, 263, 276, 284, 336, 388, 416, 440, 455, 466, 480, 490, 493, 502, 509, 513, 539, 541, 688, 691, 755, 756, 792, 806, 811, 832, 837, 889, 965, 966, 1013, 1080, 1081, 1093, 1109, 1178, 1180, 1226, 1230, 1295, 1295, 1323, 1328, 1456, 1456, 1500, 1507, 1545, 1562, 1571, 3152, 3153, 3232, 3234], "ζ = 1/4*": [12, 22, 37, 45, 63, 65, 76, 78, 90, 95, 110, 117, 121, 140, 161, 173, 195, 199, 215, 222, 246, 256, 262, 280, 284, 337, 386, 417, 440, 457, 464, 481, 490, 494, 501, 509, 513, 539, 542, 687, 691, 755, 756, 792, 807, 810, 832, 837, 890, 965, 966, 1013, 1079, 1083, 1093, 1109, 1177, 1181, 1226, 1230, 1294, 1294, 1324, 1328, 1456, 1457, 1500, 1507, 1542, 1563, 1570, 3152, 3153, 3232, 3234], "ζ = 1/2": [23, 33, 39, 46, 62, 63, 76, 84, 86, 102, 108, 115, 120, 129, 164, 171, 195, 201, 211, 223, 246, 257, 261, 283, 284, 337, 384, 418, 440, 459, 463, 481, 489, 495, 500, 509, 513, 539, 542, 687, 691, 755, 757, 792, 808, 809, 832, 838, 890, 965, 966, 1013, 1078, 1084, 1092, 1110, 1177, 1182, 1225, 1231, 1294, 1294, 1325, 1327, 1456, 1457, 1501, 1506, 1540, 1563, 1570, 3152, 3152, 3232, 3234]}}, "density_of_states": {"bin_width_cm-1": 200, "percent_of_modes": [23, 13, 16, 7, 9, 9, 8, 9, 0, 0, 0, 0, 0, 0, 0, 3, 3]}, "mean_frequency_cm-1": 785, "mean_frequency_by_element_cm-1": {"Cu": 163, "C": 835, "N": 703, "H": 1676, "S": 319, "Cl": 160}, "debye_temperature_of_the_mean_frequency_K": 1506, "widest_gap_cm-1": 1580, "branch_groups": [{"branches": 16, "range_cm-1": [0, 179], "kinetic_energy_percent": {"S": 31, "Cl": 26, "C": 19, "N": 11, "Cu": 11}}, {"branches": 4, "range_cm-1": [193, 227], "kinetic_energy_percent": {"C": 29, "N": 25, "Cu": 18, "S": 14, "Cl": 10}}, {"branches": 3, "range_cm-1": [243, 267], "kinetic_energy_percent": {"C": 43, "Cl": 32, "S": 11}}, {"branches": 2, "range_cm-1": [273, 287], "kinetic_energy_percent": {"C": 62, "S": 25}}, {"branches": 1, "range_cm-1": [336, 340], "kinetic_energy_percent": {"Cu": 50, "Cl": 49}}, {"branches": 1, "range_cm-1": [379, 388], "kinetic_energy_percent": {"S": 47, "C": 38, "N": 10}}, {"branches": 1, "range_cm-1": [416, 420], "kinetic_energy_percent": {"S": 68, "C": 25}}, {"branches": 1, "range_cm-1": [440, 443], "kinetic_energy_percent": {"S": 67, "C": 24}}, {"branches": 2, "range_cm-1": [455, 467], "kinetic_energy_percent": {"N": 50, "C": 33, "S": 15}}, {"branches": 6, "range_cm-1": [477, 513], "kinetic_energy_percent": {"S": 40, "C": 38, "N": 20}}, {"branches": 2, "range_cm-1": [538, 545], "kinetic_energy_percent": {"C": 68, "H": 17, "N": 11}}, {"branches": 2, "range_cm-1": [686, 692], "kinetic_energy_percent": {"N": 70, "C": 18}}, {"branches": 2, "range_cm-1": [755, 758], "kinetic_energy_percent": {"C": 69, "N": 26}}, {"branches": 1, "range_cm-1": [789, 797], "kinetic_energy_percent": {"C": 81, "S": 19}}, {"branches": 2, "range_cm-1": [805, 811], "kinetic_energy_percent": {"C": 75, "N": 10}}, {"branches": 2, "range_cm-1": [832, 844], "kinetic_energy_percent": {"H": 78, "C": 21}}, {"branches": 1, "range_cm-1": [886, 890], "kinetic_energy_percent": {"C": 77, "S": 22}}, {"branches": 2, "range_cm-1": [965, 969], "kinetic_energy_percent": {"H": 71, "C": 29}}, {"branches": 1, "range_cm-1": [1012, 1014], "kinetic_energy_percent": {"C": 82, "N": 10}}, {"branches": 2, "range_cm-1": [1071, 1084], "kinetic_energy_percent": {"C": 59, "N": 25, "H": 14}}, {"branches": 1, "range_cm-1": [1090, 1095], "kinetic_energy_percent": {"C": 48, "N": 44}}, {"branches": 1, "range_cm-1": [1105, 1110], "kinetic_energy_percent": {"C": 55, "N": 35}}, {"branches": 2, "range_cm-1": [1172, 1188], "kinetic_energy_percent": {"C": 64, "H": 35}}, {"branches": 2, "range_cm-1": [1224, 1231], "kinetic_energy_percent": {"C": 55, "H": 34, "N": 10}}, {"branches": 2, "range_cm-1": [1288, 1295], "kinetic_energy_percent": {"C": 60, "N": 38}}, {"branches": 2, "range_cm-1": [1323, 1328], "kinetic_energy_percent": {"C": 48, "H": 38, "N": 14}}, {"branches": 2, "range_cm-1": [1453, 1460], "kinetic_energy_percent": {"H": 47, "C": 40, "N": 13}}, {"branches": 2, "range_cm-1": [1498, 1507], "kinetic_energy_percent": {"C": 51, "N": 44}}, {"branches": 1, "range_cm-1": [1531, 1545], "kinetic_energy_percent": {"C": 93}}, {"branches": 2, "range_cm-1": [1561, 1572], "kinetic_energy_percent": {"C": 78, "H": 13}}, {"branches": 2, "range_cm-1": [3152, 3153], "kinetic_energy_percent": {"H": 92}}, {"branches": 2, "range_cm-1": [3232, 3234], "kinetic_energy_percent": {"H": 92}}], "zero_point_energy_meV_per_atom": 146.0, "vibrational_free_energy_meV_per_atom": {"50 K": 146, "100 K": 144, "200 K": 136, "298 K": 123, "600 K": 58, "1000 K": -72}, "vibrational_entropy_J_per_K_mol_atoms": {"50 K": 1.9, "100 K": 5.0, "200 K": 10.4, "298 K": 14.9, "600 K": 25.9, "1000 K": 36.2}, "isochoric_heat_capacity_J_per_K_mol_atoms": {"50 K": 3.1, "100 K": 6.0, "200 K": 9.9, "298 K": 12.8, "600 K": 18.5, "1000 K": 21.6}, "isochoric_specific_heat_at_298_K_J_per_g_K": 0.724, "mean_on_site_force_constant_N_per_m": {"Cu": 140, "C": 695, "N": 589, "H": 232, "S": 300, "Cl": 69}, "rms_displacement_along_one_axis_at_298_K_Å": null, "rms_displacement_along_one_axis_at_0_K_Å": null, "rms_displacement_by_axis_at_298_K_Å": null}, "structure": {"cell": {"a": 3.807, "b": 7.917, "c": 11.31, "alpha": 99.29, "beta": 97.78, "gamma": 91.88}, "sites": [["Cu", "1a", 0, 0, 0], ["C", "2i", 0.0601, 0.6605, 0.8576], ["C", "2i", 0.0787, 0.5326, 0.7607], ["C", "2i", 0.1336, 0.1565, 0.2717], ["C", "2i", 0.134, 0.2943, 0.3696], ["C", "2i", 0.4076, 0.0471, 0.4629], ["N", "2i", 0.0192, 0.4448, 0.3539], ["N", "2i", 0.0389, 0.1811, 0.1582], ["H", "2i", 0.1278, 0.6405, 0.9499], ["H", "2i", 0.1708, 0.4082, 0.7751], ["S", "2i", 0.2534, 0.9613, 0.3112], ["S", "2i", 0.2956, 0.2557, 0.5138], ["Cl", "2i", 0.3448, 0.1716, 0.9205]], "relaxed_in": "r²SCAN+rVV10", "starting_structure": "a measured one from the Crystallography Open Database"}, "ground_state": {"method": "r²SCAN+rVV10", "program": "dft", "energy_above_hull_meV_per_atom": 293, "magnetic_order": "antiferromagnetic"}, "notes_on_the_results": {"notes": ["With so small a gap the electrons are smeared by 0.15 eV, as a metal's are, which can put some of them across it.", "The zone's boundary is listed only where a wave doubles the cell. The softest mode there has 30% of its kinetic energy on Cu, 28% on Cl, 17% on C, 12% on S and 11% on N, and moves the atoms mostly along a. H moves furthest.", "A mode at Γ or on the zone's boundary is too soft, beside the calculation's noise, to be sure of its frequency or that it's real, so the displacements are unsettled and may be far off, and the sums at 50 to 200 K are less sure than the rest.", "The forces are those of its calculated antiferromagnetic order at 0 K."]}, "run_times": {"this_property": ["r²SCAN+rVV10 single point, 509 runs (spin-polarised): from 57 s (50 atoms, 80 k-points) to 6.6 min (100 atoms, 80 k-points) on 16 vCPUs (AMD EPYC), summing to 25 h.", "phonopy, phonon spectrum and thermal properties from given force constants (25 atoms): 4 s on 4 vCPUs (Intel Xeon).", "phonopy, phonon density of states from given force constants (25 atoms): 2 s on 4 vCPUs (Intel Xeon).", "phonopy, phonon dispersion from given force constants (25 atoms): 1 s on 4 vCPUs (Intel Xeon).", "Together these used 397 vCPU-hours."]}}